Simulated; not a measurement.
{"material": "amorphous SiO₂/largely crystalline HfO₂ with an oxide layer of 50% In and 50% Nb", "family": "dipole layers between amorphous silica and largely crystalline hafnia", "design": {"dopant": "Nb", "codopant": "In", "share": 50}, "added_cations_1e14_per_cm2": {"In": 3.63, "Nb": 3.63}, "method": "Learned potentials made this structure. NEP89 quenched the two films, and PET-MAD relaxed them, and then, with every mass set to 25 u, melted the middle of the stack at 5000 K, held it at 3200 K for 4.5 ps, cooled it to 1400 K in 9 ps and then to 100 K, and relaxed it. r²SCAN at 500 eV (PAW, Γ point, dipole correction) then relaxed it for up to 12 steps, towards 0.12 eV/Å. Atoms tagged 0 stayed where the potentials put them, and those tagged 2 moved as one body. The undoped stacks' and crystalline oxides' values were calculated beforehand in the DFT code, with the same PAW files. A threshold shift is the vacuum step of a blank, which is the same stack with a layer of HfO₂, less this stack's.", "check_against_measurements": "This method missed its check: for six elements, differences between mean shifts were 0.32 V off, where 0.25 was allowed and predicting no change gives 0.44. That supports a large change's direction, and not its size. The other quantities are unchecked. No measured shift was compared for In. No measured shift was compared for Nb.", "limits": "There is no silicon channel, gate metal or fixed charge, and the layer was put at the interface by hand. The potentials have no explicit long-range electrostatics. PET-MAD's energies favour large dipoles more than r²SCAN's do, so it probably exaggerates differences between layers. The slab's free faces can set its gap. The melt's height is fixed by an assumed volume for each oxide, which the added thickness mostly repeats.", "note": "This is one small glass. Its step scatters from glass to glass by 0.6 to 1.2 V, depending on the layer, so only the mean of many is a prediction. A state's shares are as the DFT code divides it among the atoms, and another division would give other shares.", "zero_of_the_shifts": "The blank only adds HfO₂ to HfO₂, which should shift nothing, yet its vacuum step lies 0.26 ± 0.05 V from that of the stack with no layer, for an unknown cause. So the zero of these shifts is unsure by about that much, and those from the blank were mostly more negative than the measured ones. This layer's mean shift is negative from the blank and positive from the stack with no layer, so the calculation doesn't show which way it moves a threshold.", "threshold_shift_of_all_cells_V": {"mean": -0.036, "standard_error": 0.068, "cells": 126, "mean_from_the_stack_with_no_layer": 0.229}, "r2SCAN": {"vacuum_step_hafnia_less_silica_eV": -1.813, "slab_gap_eV": 3.507, "highest_filled_state_shares": {"O": 0.95, "Si": 0.0, "Hf": 0.04, "In": 0.0, "Nb": 0.01}, "lowest_empty_state_shares": {"O": 0.39, "Si": 0.01, "Hf": 0.04, "In": 0.2, "Nb": 0.37}, "threshold_shift_V": 0.786, "largest_force_left_eV_per_angstrom": 0.09, "dopants": {"In": {"effective_coordination_number": 4.52, "oxygen_bond_angstrom": 2.106, "share_of_its_oxygens_on_Si": 0.39, "share_of_its_oxygens_on_Hf": 0.56}, "Nb": {"effective_coordination_number": 4.73, "oxygen_bond_angstrom": 1.927, "share_of_its_oxygens_on_Si": 0.2, "share_of_its_oxygens_on_Hf": 0.7}}, "Si_O_Si_bridges": 41, "oxygens_on_one_Si": 14, "O_O_bonds": 0}, "structure_from_the_learned_potentials": {"cell_angstrom": [10.5, 10.5, 29.0], "elements": "O Si O Si O O O O O O Si O Si O O O O Si O Si O O O Si O O Si O O O O Si Si Si O O Si O Si O O O O O O O Si Si Si O Si O Si Si O Si O O O O Si O Si Si O O O O O O Si O O Hf O O O O O O O Hf O O Hf O O Hf Hf Hf Hf O O O O O Hf O O O O O Hf O Hf Hf Hf O Hf O Hf Hf O O O Hf O Hf Hf O O O O Hf O O O O O O Hf O O Hf O O Hf O O Hf Hf O O O O O O O In O O O O O Nb In Nb O O In Nb O O In O O O Nb", "tags": "100011000101101101011011100110011111000111001110001001111000010000000100112112122211122211122211212112212121122112112112212212222112221121122211111111111111111111111111", "positions_angstrom": [[1.073, 3.255, 10.203], [8.499, 0.38, 6.289], [6.005, 5.307, 7.882], [9.253, 5.872, 6.824], [4.447, 0.933, 11.256], [6.848, 3.492, 9.84], [2.183, 1.842, 8.07], [8.112, 10.235, 7.732], [0.698, 2.908, 6.15], [6.158, 8.968, 9.038], [9.8, 2.844, 6.997], [10.328, 6.842, 10.587], [1.011, 1.9, 9.237], [5.594, 0.103, 7.263], [3.128, 3.703, 11.846], [6.863, 1.359, 12.432], [1.512, 9.627, 7.739], [6.549, 8.438, 10.499], [10.091, 1.973, 8.333], [8.925, 6.81, 9.758], [4.347, 4.196, 9.548], [7.318, 10.379, 5.277], [6.648, 0.866, 9.732], [4.152, 4.695, 11.078], [6.426, 9.585, 11.66], [7.854, 5.862, 5.992], [1.434, 7.113, 5.975], [8.854, 9.626, 13.964], [2.956, 8.34, 9.675], [1.994, 0.681, 5.71], [9.397, 4.352, 7.363], [10.118, 6.519, 16.832], [1.408, 1.531, 13.926], [1.5, 3.686, 11.721], [0.222, 1.122, 14.986], [5.391, 7.362, 10.771], [5.011, 2.874, 6.074], [5.503, 6.865, 5.774], [4.252, 7.87, 5.782], [8.044, 5.575, 10.328], [1.505, 0.058, 13.152], [1.199, 0.645, 10.214], [9.069, 6.907, 8.088], [4.816, 9.271, 5.066], [8.102, 8.062, 10.38], [3.303, 6.088, 11.098], [7.162, 4.46, 11.114], [2.5, 8.381, 8.13], [2.096, 2.129, 6.466], [8.59, 2.023, 6.267], [3.779, 7.617, 10.948], [5.71, 4.23, 5.493], [5.738, 3.947, 8.758], [0.107, 6.536, 12.18], [8.03, 3.939, 12.388], [5.998, 0.637, 11.217], [0.885, 5.11, 12.194], [1.685, 7.072, 7.594], [0.053, 6.23, 5.856], [9.991, 10.393, 5.983], [1.025, 9.971, 6.209], [5.662, 4.806, 11.703], [6.66, 10.376, 8.445], [6.28, 5.552, 6.28], [3.852, 8.416, 7.249], [5.303, 1.534, 5.192], [3.381, 3.003, 6.04], [5.571, 2.79, 7.619], [1.128, 8.597, 5.38], [0.967, 2.592, 12.796], [5.718, 0.02, 5.64], [2.946, 6.941, 5.289], [1.146, 2.985, 16.881], [6.534, 0.96, 19.789], [6.372, 9.144, 22.114], [3.11, 2.89, 18.754], [1.017, 7.852, 19.866], [6.37, 3.898, 22.115], [4.636, 7.921, 19.733], [8.123, 3.571, 23.926], [8.122, 8.823, 23.927], [4.62, 5.012, 22.409], [10.356, 0.522, 17.856], [1.025, 2.421, 20.058], [9.753, 1.243, 19.728], [9.871, 9.146, 22.111], [1.129, 1.129, 23.874], [8.121, 10.26, 22.401], [1.147, 3.928, 18.733], [2.718, 1.174, 19.832], [9.835, 6.742, 19.797], [9.874, 1.171, 21.92], [4.623, 1.129, 23.873], [2.868, 3.899, 22.116], [7.849, 1.287, 18.107], [9.691, 3.037, 18.503], [4.622, 10.259, 22.402], [4.588, 0.3, 20.28], [1.119, 3.569, 23.934], [6.518, 5.254, 18.361], [1.125, 5.302, 20.312], [6.371, 6.422, 21.924], [2.871, 7.675, 23.505], [8.241, 5.108, 20.183], [2.871, 2.422, 23.501], [6.492, 1.629, 16.652], [9.872, 2.425, 23.502], [4.823, 2.74, 16.708], [9.749, 2.292, 16.467], [1.117, 8.822, 23.928], [1.121, 5.01, 22.408], [0.994, 9.335, 18.081], [8.091, 1.613, 15.19], [2.874, 1.176, 21.914], [8.185, 10.407, 20.308], [2.77, 6.759, 19.83], [4.617, 3.569, 23.929], [6.374, 6.778, 19.786], [0.355, 9.302, 14.248], [9.874, 3.894, 22.115], [8.114, 1.132, 23.871], [2.673, 5.39, 18.264], [1.127, 6.382, 23.878], [1.12, 10.262, 22.4], [7.691, 3.434, 16.932], [2.876, 6.425, 21.921], [2.87, 9.15, 22.119], [9.871, 6.421, 21.924], [8.123, 6.381, 23.879], [8.102, 7.66, 19.929], [4.559, 4.301, 18.246], [6.37, 1.172, 21.915], [4.622, 8.819, 23.927], [6.372, 7.673, 23.506], [5.624, 0.123, 17.897], [8.085, 2.445, 20.348], [9.872, 7.678, 23.503], [4.567, 5.312, 20.144], [4.25, 8.444, 16.187], [6.369, 2.424, 23.499], [8.123, 5.011, 22.406], [4.622, 6.379, 23.883], [1.121, 9.118, 16.024], [5.959, 2.872, 19.095], [9.216, 6.292, 13.023], [8.764, 6.338, 15.951], [6.086, 0.124, 15.131], [0.95, 6.35, 15.931], [6.65, 6.18, 16.415], [4.589, 5.603, 16.6], [0.735, 7.782, 13.009], [6.243, 7.784, 17.812], [9.623, 3.786, 15.042], [2.805, 1.844, 14.619], [8.516, 4.862, 14.025], [2.917, 1.827, 16.617], [7.8, 3.658, 18.899], [6.827, 5.245, 14.599], [3.433, 8.648, 12.1], [2.688, 10.388, 11.344], [4.684, 8.928, 17.874], [2.776, 0.19, 17.976], [1.085, 10.427, 20.135], [2.869, 6.756, 16.424], [10.022, 7.87, 17.788], [2.764, 8.079, 18.151], [10.166, 5.464, 18.119], [7.452, 0.371, 13.957]]}, "structure_after_r2SCAN": {"cell_angstrom": [10.5, 10.5, 29.0], "elements": "O Si O Si O O O O O O Si O Si O O O O Si O Si O O O Si O O Si O O O O Si Si Si O O Si O Si O O O O O O O Si Si Si O Si O Si Si O Si O O O O Si O Si Si O O O O O O Si O O Hf O O O O O O O Hf O O Hf O O Hf Hf Hf Hf O O O O O Hf O O O O O Hf O Hf Hf Hf O Hf O Hf Hf O O O Hf O Hf Hf O O O O Hf O O O O O O Hf O O Hf O O Hf O O Hf Hf O O O O O O O In O O O O O Nb In Nb O O In Nb O O In O O O Nb", "tags": "100011000101101101011011100110011111000111001110001001111000010000000100112112122211122211122211212112212121122112112112212212222112221121122211111111111111111111111111", "positions_angstrom": [[1.09, 3.297, 10.1], [8.499, 0.38, 6.289], [6.005, 5.307, 7.882], [9.253, 5.872, 6.824], [4.343, 0.863, 10.977], [6.859, 3.483, 9.809], [2.183, 1.842, 8.07], [8.112, 10.235, 7.732], [0.698, 2.908, 6.15], [6.139, 8.998, 9.088], [9.8, 2.844, 6.997], [10.306, 6.788, 10.5], [1.002, 1.907, 9.207], [5.594, 0.103, 7.263], [3.093, 3.691, 11.811], [6.628, 1.508, 12.333], [1.512, 9.627, 7.739], [6.573, 8.483, 10.54], [10.091, 1.973, 8.333], [8.884, 6.832, 9.732], [4.331, 4.182, 9.522], [7.318, 10.379, 5.277], [6.678, 0.912, 9.68], [4.124, 4.676, 11.048], [6.446, 9.698, 11.663], [7.854, 5.862, 5.992], [1.434, 7.113, 5.975], [8.645, 9.495, 13.727], [2.968, 8.349, 9.684], [1.994, 0.681, 5.71], [9.397, 4.352, 7.363], [9.835, 6.432, 16.522], [1.199, 1.436, 13.66], [1.468, 3.686, 11.629], [-0.004, 1.002, 14.689], [5.429, 7.411, 10.853], [5.011, 2.874, 6.074], [5.503, 6.865, 5.774], [4.252, 7.87, 5.782], [7.937, 5.644, 10.28], [1.282, -0.016, 12.878], [1.127, 0.646, 10.17], [9.069, 6.907, 8.088], [4.816, 9.271, 5.066], [8.124, 8.116, 10.394], [3.328, 6.096, 11.071], [7.131, 4.474, 11.062], [2.5, 8.381, 8.13], [2.096, 2.129, 6.466], [8.59, 2.023, 6.267], [3.805, 7.624, 10.971], [5.71, 4.23, 5.493], [5.738, 3.947, 8.758], [0.078, 6.497, 12.089], [8.028, 3.927, 12.281], [5.904, 0.725, 11.095], [0.9, 5.112, 12.127], [1.685, 7.072, 7.594], [0.053, 6.23, 5.856], [9.991, 10.393, 5.983], [1.025, 9.971, 6.209], [5.632, 4.792, 11.656], [6.66, 10.376, 8.445], [6.28, 5.552, 6.28], [3.852, 8.416, 7.249], [5.303, 1.534, 5.192], [3.381, 3.003, 6.04], [5.571, 2.79, 7.619], [1.128, 8.597, 5.38], [0.812, 2.588, 12.619], [5.718, 0.02, 5.64], [2.946, 6.941, 5.289], [0.894, 2.788, 16.58], [6.225, 0.844, 19.425], [6.056, 8.959, 21.744], [2.837, 2.767, 18.455], [0.722, 7.692, 19.556], [6.054, 3.712, 21.745], [4.33, 7.78, 19.41], [7.806, 3.386, 23.556], [7.806, 8.637, 23.557], [4.304, 4.826, 22.039], [10.062, 0.387, 17.54], [0.715, 2.27, 19.702], [9.428, 1.131, 19.384], [9.555, 8.96, 21.741], [0.812, 0.944, 23.504], [7.804, 10.075, 22.031], [0.849, 3.788, 18.379], [2.415, 1.047, 19.491], [9.532, 6.594, 19.463], [9.558, 0.985, 21.55], [4.306, 0.944, 23.503], [2.552, 3.713, 21.746], [7.569, 1.204, 17.749], [9.387, 2.928, 18.159], [4.306, 10.074, 22.032], [4.28, 0.122, 19.906], [0.803, 3.384, 23.564], [6.207, 5.142, 17.98], [0.816, 5.138, 19.961], [6.055, 6.236, 21.554], [2.554, 7.49, 23.136], [7.92, 4.97, 19.816], [2.554, 2.237, 23.131], [6.205, 1.506, 16.282], [9.555, 2.239, 23.132], [4.54, 2.638, 16.361], [9.468, 2.103, 16.172], [0.8, 8.637, 23.558], [0.805, 4.824, 22.038], [0.709, 9.198, 17.822], [7.864, 1.43, 14.909], [2.557, 0.99, 21.544], [7.862, 10.274, 19.932], [2.478, 6.593, 19.474], [4.301, 3.384, 23.56], [6.078, 6.64, 19.433], [0.145, 9.258, 14.016], [9.558, 3.709, 21.745], [7.798, 0.947, 23.501], [2.353, 5.254, 17.89], [0.811, 6.196, 23.508], [0.804, 10.076, 22.03], [7.34, 3.327, 16.572], [2.56, 6.24, 21.551], [2.553, 8.964, 21.749], [9.554, 6.236, 21.554], [7.807, 6.196, 23.509], [7.802, 7.521, 19.594], [4.25, 4.188, 17.851], [6.053, 0.986, 21.545], [4.306, 8.633, 23.557], [6.056, 7.488, 23.136], [5.343, 0.032, 17.553], [7.768, 2.317, 19.993], [9.555, 7.492, 23.133], [4.254, 5.166, 19.771], [3.944, 8.414, 15.899], [6.053, 2.238, 23.129], [7.807, 4.826, 22.036], [4.305, 6.193, 23.513], [0.919, 9.023, 15.774], [5.651, 2.756, 18.742], [9.189, 6.271, 12.925], [8.46, 6.262, 15.679], [5.828, -0.01, 14.803], [0.626, 6.284, 15.574], [6.288, 6.155, 16.063], [4.257, 5.548, 16.253], [0.721, 7.768, 12.838], [5.937, 7.701, 17.495], [9.416, 3.704, 14.89], [2.618, 1.679, 14.335], [8.376, 4.878, 13.921], [2.665, 1.665, 16.324], [7.474, 3.531, 18.513], [6.607, 5.23, 14.28], [3.455, 8.654, 12.12], [2.612, 10.294, 11.22], [4.368, 8.847, 17.596], [2.515, 0.034, 17.672], [0.795, 10.271, 19.789], [2.549, 6.729, 16.032], [9.731, 7.77, 17.476], [2.469, 7.94, 17.837], [9.889, 5.35, 17.774], [7.206, 0.205, 13.642]]}, "run_times": ["melt and quench of 2 cells with the learned potential PET-MAD, 64 runs (168 atoms): 4,223 to 6,777 s each on 4 vCPUs (AMD EPYC).", "r²SCAN relaxation, 127 runs (168 atoms): 143 to 1,041 s each on 16 vCPUs (AMD EPYC, Intel Xeon).", "HSE06 single point, 4 runs (168 atoms): 606 to 761 s each on 16 vCPUs (AMD EPYC, Intel Xeon)."]}